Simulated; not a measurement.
{"formula": "C18H15ClN2", "space_group": "P-1", "property": "refractive index and optical absorption", "method": {"name": "r²SCAN+rVV10 by independent particles, moved to HSE06's gap, without excitons, local fields, phonons or spin–orbit coupling", "program": "dft", "known_error": "In our tests on three crystals of molecules or rare-gas atoms the refractive index was 6 to 9% too high, partly because their relaxed cells are denser than the measured ones."}, "notes": ["Local fields, which are strong in a molecule or a molecular ion, would lower the index most along its bonds, and can halve the birefringence.", "The onsets rest on HSE06's gap, which is too narrow in such crystals, and leave out excitons, which lower a real edge and so take back much of that error, or reverse it. In our two tests, that gap lay 0.3 and 0.4 eV above the measured edge of absorption.", "Coordinates of k are in the reciprocal axes of the conventional cell.", "The remaining notes are on the crystal's structure and ground state.", "In a crystal of molecules, the gap in r²SCAN+rVV10 was typically 35 to 45% narrower than by G₀W₀ in our tests."], "values": {"refractive_index_at_long_wavelengths": 1.89, "electronic_permittivity": 3.62, "refractive_index_at_589_nm": 2.0, "refractive_index_at_589_nm_by_polarisation": {"at 44° from a": 1.63, "at 31° from c": 1.92, "at 30° from b": 2.44}, "birefringence_at_long_wavelengths": 0.613, "birefringence_at_589_nm": 0.812, "abbe_number": 8.7, "onset_of_direct_absorption_at_1_per_μm_eV": 3.19, "onset_above_band_gap_eV": 0.02, "onset_of_direct_absorption_at_10_per_μm_eV": 3.23, "direct_absorption_at_589_nm_per_μm": 0, "efficiency_of_an_ideal_solar_cell_0.5_μm_thick_by_direct_absorption_percent": 2.9}, "structure": {"cell": {"a": 7.3, "b": 9.304, "c": 11.226, "alpha": 79.07, "beta": 75.08, "gamma": 76.96}, "sites": [["C", "2i", 0.0798, 0.2923, 0.4575], ["C", "2i", 0.1018, 0.1679, 0.5465], ["C", "2i", 0.2375, 0.8905, 0.6926], ["C", "2i", 0.2381, 0.7677, 0.795], ["C", "2i", 0.2128, 0.3822, 0.8315], ["C", "2i", 0.2263, 0.5207, 0.8593], ["C", "2i", 0.2567, 0.7875, 0.9126], ["C", "2i", 0.2202, 0.3809, 0.4196], ["C", "2i", 0.2605, 0.67, 0.0069], ["C", "2i", 0.2241, 0.2572, 0.9182], ["C", "2i", 0.2481, 0.529, 0.9806], ["C", "2i", 0.2615, 0.1309, 0.6015], ["C", "2i", 0.2756, 0.6901, 0.1325], ["C", "2i", 0.2575, 0.3983, 0.0676], ["C", "2i", 0.2476, 0.2631, 0.0383], ["C", "2i", 0.2647, 0.1241, 0.1304], ["C", "2i", 0.3823, 0.3451, 0.4703], ["C", "2i", 0.4003, 0.2226, 0.5614], ["H", "2i", 0.0083, 0.9005, 0.4212], ["H", "2i", 0.0468, 0.6787, 0.5822], ["H", "2i", 0.1416, 0.6764, 0.2013], ["H", "2i", 0.1522, 0.0615, 0.1353], ["H", "2i", 0.2051, 0.8667, 0.6091], ["H", "2i", 0.1958, 0.3785, 0.7391], ["H", "2i", 0.2026, 0.4801, 0.3523], ["H", "2i", 0.2683, 0.8969, 0.9265], ["H", "2i", 0.2165, 0.1517, 0.8934], ["H", "2i", 0.3024, 0.8009, 0.1314], ["H", "2i", 0.2745, 0.403, 0.1598], ["H", "2i", 0.2545, 0.1485, 0.2234], ["H", "2i", 0.3927, 0.609, 0.1644], ["H", "2i", 0.4038, 0.05, 0.1037], ["H", "2i", 0.495, 0.411, 0.4392], ["N", "2i", 0.2199, 0.6395, 0.7685], ["N", "2i", 0.2771, 0.0153, 0.6992], ["Cl", "2i", 0.4006, 0.8179, 0.3725]], "relaxed_in": "r²SCAN+rVV10", "starting_structure": "a measured one from the Crystallography Open Database"}, "ground_state": {"method": "r²SCAN+rVV10", "program": "dft", "energy_above_hull_meV_per_atom": 214, "magnetic_order": "none"}, "notes_on_the_results": {"notes": ["Every transition is moved up by 0.67 eV, which makes the least direct gap 3.19 eV, as in HSE06. The band gap in HSE06 is 3.16 eV, and without phonons nothing is absorbed between the two.", "The transition across r²SCAN+rVV10's least direct gap, at a point near k = (0.22, −0.2, 0.02), is weak: its Kane energy 2|p|²/m is 0.11 eV, as a mean over polarisations. The first transition at that point whose mean Kane energy is 1 eV or more lies 0.28 eV higher. But absorption is strong just above that gap, so the transition across the least direct gap doesn't describe the edge.", "Some polarisation reaches 1 per μm at 3.19 eV, and at 3.93 eV all of them do, a spread of 0.75 eV. The first polarisation lies at 14° from b and the last at 9° from a, 66° apart.", "Up to 10 eV, the mean ε₂, smoothed by 0.1 eV, has 5 peaks, of which the lowest in energy and the most prominent are 4.9 at 3.5 eV, 3.4 at 4.3 eV, 3.6 at 5.1 eV and 2.6 at 6.0 eV.", "The mean indices, the absorption, its onsets and the efficiency are from n and k averaged over the three principal polarisations, whose permittivities are the eigenvalues of the complex tensor. The electronic permittivity is the mean of those eigenvalues in the static limit, and so needn't be the mean index squared.", "Sunlight (AM1.5G) offers 1.2 mA/cm² above the band gap of 3.16 eV, of which a film 500 nm thick on a mirror, with no reflection at its front, absorbs 1.1. With only the radiative loss of a perfect absorber with that gap, a film's efficiency would be 2.9%.", "The remaining notes are on the crystal's structure and ground state.", "Its volume ends 7% smaller than in the measured structure from which it began. The calculation leaves out thermal and zero-point expansion."]}, "run_times": {"this_property": ["HSE06 single point with band energies (72 atoms, 12 k-points, bands at 8 k-points): 82 s on 32 vCPUs (Intel Xeon).", "r²SCAN+rVV10 single point with independent-particle optics (72 atoms, 24 k-points, 277 bands, k·p interpolation between the k-points): 57 s on 16 vCPUs (Intel Xeon).", "r²SCAN+rVV10 single point with independent-particle optics (72 atoms, 24 k-points, 1 k-point for the optics, 101 empty bands): 58 s on 16 vCPUs (Intel Xeon).", "Together these used 74 vCPU-minutes."]}}